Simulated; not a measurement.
{"formula": "SrCoN3", "space_group": "C2/m", "property": "altermagnetism and spin splitting", "method": {"name": "r²SCAN", "program": "dft", "known_error": "Its classing of a given order agreed with a second analysis for all 137 antiferromagnets in our tests, so it is as sure as the calculated order and structure."}, "notes": ["The remaining notes are on the crystal's structure and ground state.", "r²SCAN can choose the wrong magnetic order, or give one to a crystal that really has none."], "caution": "The crystal's structure or ground state is in some doubt; see the notes after the results.", "values": {"is_altermagnet": false, "largest_spin_moment_within_a_sphere_μB": 1.11}, "structure": {"cell": {"a": 11.33, "b": 4.002, "c": 7.525, "beta": 103.29}, "sites": [["Sr", "4i", 0.1776, 0, 0.2886], ["Co", "4i", 0.4613, 0, 0.3533], ["N", "4i", 0.3534, 0, 0.971], ["N", "4i", 0.3786, 0, 0.5331], ["N", "4i", 0.3968, 0, 0.127]], "relaxed_in": "r²SCAN", "starting_structure": "a calculated one from the Alexandria database"}, "ground_state": {"method": "r²SCAN", "program": "dft", "energy_above_hull_meV_per_atom": 0, "magnetic_order": "antiferromagnetic"}, "notes_on_the_results": {"notes": ["In the calculated order, spins are opposed in all of the Co–Co pairs at 2.18 Å. The real crystal's pattern can be another.", "It isn't an altermagnet, since a translation takes one spin's atoms to the other's, which makes the two spins' bands the same at every k-point. None of the orders that were searched is one.", "The remaining notes are on the crystal's structure and ground state.", "Without a U, the gap in r²SCAN of a compound with moments on an open d shell can be several times too narrow."]}}